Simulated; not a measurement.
{"formula": "HoTiGe", "space_group": "P4/nmm", "property": "magnetic moments under pressure", "method": {"name": "r²SCAN, from cells of slightly less and more volume with the shape and atoms relaxed, at 0 K", "program": "our DFT code", "known_error": "In our tests of r²SCAN on three strongly magnetic metals, the net moment's fall with pressure was within 12% of the measured one in two of them, but three times too small in YFe₂, and in 29 crystals whose d ln m/d ln V was 1 or more, another meta-GGA found no magnetic order in half, and typically differed by a factor of two in the rest; none of those tests used our PAW files with 4f in the core."}, "notes": ["The remaining notes are on the crystal's structure and ground state.", "Ho is calculated as trivalent, with its 4f electrons held in the core, so their moment and levels are left out. Its PAW file is pslibrary's, regenerated with an added f projector that was set by agreement with VASP.", "r²SCAN can give a metal moments that are too large, or that the real one lacks, and can choose the wrong order."], "caution": "The crystal's structure or ground state is in some doubt; see the notes after the results.", "structure": {"origin_choice": 2, "cell": {"a": 4.024, "c": 7.67}, "sites": [["Ho", "2c", 0.25, 0.25, 0.3476], ["Ti", "2a", 0.75, 0.25, 0], ["Ge", "2c", 0.25, 0.25, 0.7555]], "relaxed_in": "r²SCAN", "starting_structure": "a measured one from the Crystallography Open Database"}, "values": {"log_moment_slope_with_log_volume": 0.37, "hydrostatic_bulk_modulus_GPa": 95.2}, "ground_state": {"method": "r²SCAN", "program": "our DFT code", "energy_above_hull_meV_per_atom": 0, "magnetic_order_without_4f_moments": "ferromagnetic"}, "notes_on_the_results": {"notes": ["With 2% less and more volume (steps of 0.02 in ln V), and the shape and atoms relaxed, in the same magnetic order, the pressure changes by +1.98 and −1.82 GPa, which is a bulk modulus of 95.2 GPa. Each 1% of volume changes a by 0.33% and c by 0.34%.", "The integral of the spin density's size, which is 0.46 μB per atom, changes by −0.72% when squeezed and by +0.74% when stretched, so d ln m/d ln V is 0.37. The net moment changes by −0.003 and +0.004 μB per formula unit.", "The remaining notes are on the crystal's structure and ground state.", "Learned potentials relaxed some other structures of this formula and put them higher, and DFT didn't calculate them, so one may still be lower.", "A non-collinear magnetic order, of which none was calculated, is likely to be lower."]}, "run_times": {"this_property": ["Our DFT code, r²SCAN relaxation in a fixed cell, 5 runs (6 atoms, 720 k-points, spin-polarised): from 15 s (1 step) to 34 s (4 steps) on 16 vCPUs (AMD EPYC), summing to 2.0 min."]}}